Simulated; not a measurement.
{"material": "C2/m CuAl(11-2) on I4/mmm WSi₂(101)", "family": "joints between two conductors", "design": {"substrate": "WSi2", "film": "CuAl", "fit": 1}, "method": "One abrupt interface between two stoichiometric slabs in vacuum, at 0 K, with the film strained to the substrate. Indices are on the axes of each space group's standard setting. Each crystal was relaxed beforehand in r²SCAN+rVV10 in VASP. The learned potential PET-MAD ranked its faces and endings, and with D3 chose the arrangement, and but for magnetic metals and some other magnets set the film's thinning and inner displacements and each slab's far face, which DFT holds as they are. r²SCAN+rVV10 in our DFT code (PAW, 480 eV, dipole correction) relaxed up to 6 Å on each side of the interface, and the same atoms of each slab alone, for up to three pairs of endings. The values are those of the pair with the highest work of separation less the cost of its two cuts, which is the potential's less what the bare slabs gain in DFT.", "check_against_measurements": {"summary": "The works were compared with published values for 30 pairs. The 6 pairs of solid elements, whose values rest on estimated surface energies, were 0.27 J/m² off (root mean square), but the 24 of a metal on a carbide, nitride or boride, mostly measured as liquid drops and then raised by 28% (the median by which the solid metals' calculated surface energies exceed their liquids' measured surface tensions), were 1.3 J/m² too high on average, and their differences hardly beat predicting none (1.15 against 1.26 J/m²). The work functions of 41 faces, nearly all of elements, were 0.31 eV off, and 0.11 eV too low on average. Works between other compounds, and the distance, are unchecked. About a fifth of the library was added after this comparison: most of its magnets, ordered alloys and semimetals, every crystal of over 24 atoms, and those with Pr, Nd or a noble gas.", "properties": {"work of separation": {"bar": "missed, with an error in a change of 1.18 J/m², against a bar of 0.45 and 1.44 for predicting no change", "least_change_taken_as_resolved": "1.45 J/m²"}, "contact potential": {"bar": "missed, with an error in a change of 0.41 eV, against a bar of 0.30 and 0.82 for predicting no change", "least_change_taken_as_resolved": "0.45 eV"}}}, "warnings": ["Nothing tests how far the two crystals would react in time, or whether this interface could be grown. Other faces, endings or oxygen contents can give very different values."], "substrate": {"formula": "WSi2", "space_group": "I4/mmm", "lattice_lengths_A": [3.204, 3.204, 7.795], "face": "(101)", "cells_in_the_ending": 1, "outer_planes_before_relaxing": "Si, W at 1.0 Å, Si at 2.0 Å, Si at 3.0 Å", "on_the_relaxed_bare_face": "each element's outermost atom lies at a depth of 0.0 Å for Si and 1.0 Å for W", "bare_work_function_eV": 5.18}, "film": {"formula": "CuAl", "space_group": "C2/m", "lattice_lengths_A": [11.932, 4.062, 6.834], "face": "(11-2)", "cells_in_the_ending": 1, "outer_planes_before_relaxing": "CuAl, CuAl₂ at 0.6 Å, CuAl at 0.9 Å, CuAl at 1.4 Å", "on_the_relaxed_bare_face": "each element's outermost atom lies at a depth of 0.0 Å for Cu and 0.3 Å for Al", "note": "The lattice lengths are the unstrained crystal's, and the bare levels the strained film's.", "bare_work_function_eV": 4.42}, "fit": "1 cell of CuAl(11-2) on 4 of WSi₂(101), with [1-10] along [010], in 54.0 Å² and 98 atoms; the film is strained by +1.7% and −1.3% in the plane and −0.1% along its normal", "values": {"work_of_separation_J_per_m2": 2.78, "shortest_distance_across_A": 2.3, "contact_potential_eV": -0.76}, "standard_errors": {"work_of_separation_J_per_m2": 0.05, "contact_potential_eV": 0.08, "shortest_distance_across_A": 0.01}, "definitions": {"work_of_separation_J_per_m2": "The energy to part the interface into two relaxed slabs, with the film still strained.", "shortest_distance_across_A": "The shortest distance between an atom of the substrate and one of the film.", "contact_potential_eV": "The film's work function less the substrate's, on the bare faces that join.", "standard_errors": "Rough allowances for tied endings, a field in a slab, charge in r²SCAN's bands or a semimetal's gap on the k-mesh. They aren't statistical, and leave out the method's own error."}, "search": ["the learned potential PET-MAD, with D3's dispersion, relaxed 48 placings of 3 pairs of endings, and has a work of separation of 3.23 J/m² for this one", "WSi₂ ends, before relaxing and in one cell of its face, in Si, W at 1.0 Å, Si at 2.0 Å, Si at 3.0 Å", "CuAl ends, before relaxing and in one cell of its face, in CuAl, CuAl₂ at 0.6 Å, CuAl at 0.9 Å, CuAl at 1.4 Å"], "other_endings": ["in the same DFT with CuAl ending in Cu, CuAl at 0.6 Å, CuAl₂ at 1.1 Å, CuAl at 1.5 Å, which ranks 0.02 J/m² behind: contact potential −0.79 eV and work of separation 2.77 J/m², with a bare work function of 4.39 eV for CuAl and Cu–Si nearest across (its joined cell's furthest atom, of Cu, moved 0.30 Å)", "in the same DFT with CuAl ending in Cu, Cu at 0.6 Å, CuAl at 1.1 Å, CuAl₂ at 1.7 Å, which ranks 0.05 J/m² behind: contact potential −0.93 eV and work of separation 2.88 J/m², with a bare work function of 4.25 eV for CuAl and Cu–Si nearest across (its joined cell's furthest atom, of Cu, moved 0.71 Å)", "another pair of endings ties with the first, in this ranking or in the potential's alone, so its values could have come first"], "bonding": "shortest distance across 2.30 Å (Cu–Si, the film's atom first); contacts within 1.17 times their covalent radii and 0.7 Å of both atoms' shortest: Cu–Si 11.1 per nm² at 2.30–2.60 Å, Al–Si 7.4 per nm² at 2.43–2.71 Å, Al–W 11.1 per nm² at 2.77–3.12 Å, Cu–W 3.7 per nm² at 2.80–2.98 Å", "structure": {"cell_A": [[-6.407, 0.0, 0.0], [0.0, -8.428, 0.0], [0.0, 0.0, 38.4]], "symbols": "Si W Si Si W Si Si W Si Si W Si Si W Si Si W Si Si W Si Si W Si Si W Si Si W Si Si W Si Si W Si Si W Si Si W Si Si W Si Si W Si Cu Cu Al Al Cu Al Cu Al Al Cu Cu Cu Al Al Cu Al Cu Al Al Cu Cu Cu Al Al Cu Al Cu Al Al Cu Cu Cu Al Al Cu Al Cu Al Al Cu Cu Cu Al Al Cu Al Cu Al Al Cu", "substrate_atoms": 48, "positions_from_the_learned_potential_A": [[-3.2, -1.16, 7.48], [-3.2, -3.6, 8.42], [-1.6, -1.81, 9.32], [-3.2, -0.0, 10.31], [-3.2, -2.42, 11.34], [-1.6, -0.62, 12.3], [-1.6, -3.02, 13.28], [-3.21, -1.22, 14.27], [-3.21, -3.63, 15.26], [-1.6, -1.81, 16.22], [-4.81, -4.26, 17.18], [-3.18, -2.44, 18.05], [-1.6, -5.37, 7.48], [-1.6, -7.81, 8.42], [-6.4, -6.03, 9.32], [-1.6, -4.22, 10.31], [-1.6, -6.63, 11.34], [-6.41, -4.84, 12.3], [-6.41, -7.23, 13.28], [-1.6, -5.44, 14.26], [-1.61, -7.85, 15.27], [-0.02, -6.03, 16.22], [-3.19, -0.01, 17.22], [-1.59, -6.61, 18.18], [-6.4, -1.16, 7.48], [-6.4, -3.6, 8.42], [-4.8, -1.81, 9.32], [-6.41, -0.0, 10.31], [-6.41, -2.42, 11.34], [-4.8, -0.62, 12.3], [-4.8, -3.02, 13.28], [-6.41, -1.22, 14.27], [-6.39, -3.63, 15.25], [-4.82, -1.82, 16.24], [-1.61, -4.23, 17.14], [-0.04, -2.49, 18.14], [-4.8, -5.37, 7.48], [-4.8, -7.81, 8.42], [-3.2, -6.03, 9.32], [-4.8, -4.22, 10.31], [-4.81, -6.63, 11.34], [-3.2, -4.84, 12.3], [-3.2, -7.23, 13.28], [-4.8, -5.44, 14.26], [-4.79, -7.85, 15.28], [-3.19, -6.03, 16.23], [-0.02, -0.04, 17.2], [-4.82, -6.72, 18.0], [-0.51, -4.15, 30.92], [-2.51, -2.8, 30.52], [-1.93, -0.41, 30.21], [-2.59, -5.24, 30.38], [-3.89, -7.37, 30.08], [-4.42, -1.4, 30.17], [-4.71, -3.83, 29.84], [-5.95, -6.01, 29.81], [-0.45, -2.42, 29.27], [-6.07, -8.39, 29.24], [-1.69, -6.92, 28.74], [-3.81, -5.62, 28.17], [-3.07, -3.13, 28.08], [-3.78, -8.1, 27.75], [-5.19, -1.75, 27.61], [-5.65, -4.25, 27.52], [-6.04, -6.7, 27.29], [-1.04, -0.38, 27.21], [-1.81, -5.33, 26.81], [-1.01, -2.85, 26.75], [-3.07, -1.45, 26.2], [-5.14, -0.08, 25.66], [-4.36, -6.02, 25.63], [-5.11, -2.55, 25.25], [-0.13, -4.63, 25.13], [-0.53, -7.12, 24.97], [-0.94, -1.19, 24.81], [-2.37, -3.27, 24.69], [-3.12, -8.2, 24.3], [-2.34, -5.73, 24.25], [-4.39, -4.39, 23.73], [-0.09, -2.97, 23.22], [-5.69, -0.45, 23.18], [-0.01, -5.43, 22.71], [-1.44, -7.51, 22.61], [-1.82, -1.52, 22.46], [-2.24, -4.06, 22.24], [-3.65, -6.11, 22.1], [-4.39, -2.62, 22.03], [-3.7, -0.17, 21.84], [-5.72, -7.34, 21.22], [-1.32, -5.93, 20.63], [-0.6, -3.17, 20.68], [-1.14, -0.07, 19.83], [-2.78, -1.86, 20.27], [-2.88, -4.49, 19.53], [-3.34, -7.13, 19.84], [-4.9, -0.59, 19.44], [-5.46, -5.31, 19.88], [-4.84, -3.06, 19.69]], "relaxed_positions_A": [[-3.2, -1.16, 7.48], [-3.2, -3.6, 8.42], [-1.6, -1.81, 9.32], [-3.2, -0.0, 10.31], [-3.2, -2.42, 11.34], [-1.6, -0.62, 12.3], [-1.6, -3.01, 13.29], [-3.21, -1.22, 14.27], [-3.21, -3.64, 15.28], [-1.6, -1.82, 16.25], [-4.83, -4.27, 17.19], [-3.19, -2.47, 18.06], [-1.6, -5.37, 7.48], [-1.6, -7.81, 8.42], [-6.4, -6.03, 9.32], [-1.6, -4.22, 10.31], [-1.6, -6.63, 11.34], [-6.41, -4.84, 12.3], [-6.41, -7.23, 13.29], [-1.6, -5.43, 14.27], [-1.61, -7.85, 15.28], [-0.03, -6.03, 16.25], [-3.19, -0.03, 17.23], [-1.6, -6.61, 18.2], [-6.4, -1.16, 7.48], [-6.4, -3.6, 8.42], [-4.8, -1.81, 9.32], [-6.41, -0.0, 10.31], [-6.41, -2.42, 11.34], [-4.8, -0.62, 12.3], [-4.8, -3.02, 13.29], [-6.4, -1.21, 14.27], [-6.4, -3.63, 15.27], [-4.82, -1.82, 16.26], [-1.61, -4.23, 17.17], [-0.03, -2.5, 18.16], [-4.8, -5.37, 7.48], [-4.8, -7.81, 8.42], [-3.2, -6.03, 9.32], [-4.8, -4.22, 10.31], [-4.81, -6.63, 11.34], [-3.2, -4.84, 12.3], [-3.2, -7.23, 13.29], [-4.8, -5.44, 14.26], [-4.8, -7.85, 15.29], [-3.2, -6.03, 16.26], [-0.03, -0.03, 17.21], [-4.81, -6.73, 18.03], [-0.48, -4.17, 31.05], [-2.47, -2.82, 30.65], [-1.9, -0.44, 30.34], [-2.56, -5.26, 30.51], [-3.85, -7.39, 30.21], [-4.38, -1.43, 30.3], [-4.67, -3.85, 29.97], [-5.91, -6.03, 29.94], [-0.41, -2.45, 29.4], [-6.03, -8.41, 29.38], [-1.66, -6.94, 28.87], [-3.77, -5.65, 28.3], [-3.03, -3.15, 28.21], [-3.74, -8.12, 27.88], [-5.15, -1.78, 27.74], [-5.61, -4.27, 27.65], [-6.0, -6.72, 27.42], [-1.0, -0.4, 27.34], [-1.78, -5.35, 26.94], [-0.97, -2.87, 26.88], [-3.03, -1.48, 26.33], [-5.1, -0.11, 25.79], [-4.33, -6.04, 25.76], [-5.07, -2.57, 25.38], [-0.1, -4.65, 25.26], [-0.5, -7.15, 25.1], [-0.9, -1.21, 24.94], [-2.33, -3.29, 24.82], [-3.09, -8.23, 24.39], [-2.31, -5.75, 24.37], [-4.36, -4.39, 23.82], [-0.02, -2.97, 23.31], [-5.65, -0.46, 23.28], [0.03, -5.45, 22.82], [-1.4, -7.5, 22.67], [-1.78, -1.53, 22.52], [-2.17, -4.09, 22.38], [-3.62, -6.11, 22.17], [-4.35, -2.65, 22.04], [-3.66, -0.16, 21.93], [-5.68, -7.35, 21.29], [-1.29, -5.9, 20.68], [-0.57, -3.18, 20.74], [-1.12, -0.02, 19.9], [-2.76, -1.8, 20.27], [-2.88, -4.48, 19.61], [-3.36, -7.12, 19.9], [-4.91, -0.59, 19.46], [-5.44, -5.3, 19.89], [-4.83, -3.05, 19.71]], "largest_force_eV_per_A": 0.028}, "run_times": ["structure search with the learned potential PET-MAD and D3 (98 atoms): 257 s on 16 vCPUs (AMD EPYC).", "r²SCAN+rVV10 relaxation of a slab in our DFT code, 7 runs (48 to 98 atoms): 52 to 328 s each on 16 vCPUs (AMD EPYC, Intel Xeon).", "r²SCAN+rVV10 single point of a slab in our DFT code, 7 runs (48 to 98 atoms): 47 to 235 s each on 16 vCPUs (Intel Xeon)."]}